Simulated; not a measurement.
{"formula": "GdRuC2", "space_group": "Cmcm", "property": "magnetic moments under pressure", "method": {"name": "r²SCAN, from cells of slightly less and more volume with the shape and atoms relaxed, at 0 K", "program": "dft", "known_error": "In our tests of r²SCAN on three strongly magnetic metals, the net moment's fall with pressure was within 12% of the measured one in two of them, but three times too small in YFe₂, and in 29 crystals whose d ln m/d ln V was 1 or more, another meta-GGA found no magnetic order in half, and typically differed by a factor of two in the rest."}, "notes": ["The remaining notes are on the crystal's structure and ground state.", "r²SCAN can choose the wrong magnetic order in a metal."], "caution": "The crystal's structure or ground state is in some doubt; see the notes after the results.", "structure": {"cell": {"a": 4.363, "b": 9.297, "c": 5.2}, "sites": [["Gd", "4c", 0, 0.3175, 0.25], ["Ru", "4a", 0, 0, 0], ["C", "8g", 0.1569, 0.5853, 0.25]], "relaxed_in": "r²SCAN", "starting_structure": "a calculated one from the Materials Project"}, "values": {"log_moment_slope_with_log_volume": 0.09, "hydrostatic_bulk_modulus_GPa": 171}, "ground_state": {"method": "r²SCAN", "program": "dft", "energy_above_hull_meV_per_atom": 32, "magnetic_order": "ferrimagnetic", "kind_of_order_is_decided_in_this_method": false}, "notes_on_the_results": {"notes": ["With 2% less and more volume (steps of 0.02 in ln V), and the shape and atoms relaxed, in the same magnetic order, the pressure changes by +3.57 and −3.26 GPa, which is a bulk modulus of 171 GPa. Each 1% of volume changes a by 0.17%, b by 0.45% and c by 0.38%.", "The integral of the spin density's size, which is 1.90 μB per atom, changes by −0.17% when squeezed and by +0.18% when stretched, so d ln m/d ln V is 0.09. The net moment changes by −0.002 and +0.004 μB per formula unit.", "The remaining notes are on the crystal's structure and ground state.", "Learned potentials relaxed some other structures of this formula and put them higher, and DFT didn't calculate them, so one may still be lower.", "The magnetic order is undecided, since the lowest states are too close to rank with confidence."]}, "run_times": {"this_property": ["r²SCAN relaxation in a fixed cell, 6 runs (8 atoms, 864 k-points, spin-polarised): from 18 s (3 steps) to 41 s (4 steps) on 16 vCPUs (AMD EPYC), summing to 3.0 min."]}}